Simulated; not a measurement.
{"formula": "LaIrSn2", "space_group": "Cmcm", "property": "plasma frequency and Fermi velocity", "method": {"name": "r²SCAN", "program": "The DFT code and BoltzTraP2 26.3.1", "known_error": "In our tests on 28 metals, its plasma frequencies missed the measured ones by 13% in the median and were mostly too high, most of all in the magnets Fe and FeSn, at 1.7 and 2.6 times the measured."}, "notes": ["BoltzTraP2 interpolated the bands from 1283 irreducible k-points. The sums over the Fermi surface are at 300 K, without spin–orbit coupling. The plasma frequency is Drude's, unscreened. All electrons are taken to have one mean free path λ, which isn't calculated. Correlations that make electrons heavier are left out."], "values": {"plasma_frequency_eV": 4.29, "rms_fermi_velocity_1e5_m_per_s": 6.45, "resistivity_times_mean_free_path_1e-16_ohm_m2": 17.7, "lowest_plasma_frequency_eV": 2.37, "highest_plasma_frequency_eV": 5.28, "resistivity_times_mean_free_path_along_best_axis_1e-16_ohm_m2": 11.6, "resistivity_times_mean_free_path_along_worst_axis_1e-16_ohm_m2": 56.8}, "structure": {"cell": {"a": 4.564, "b": 19.001, "c": 4.627}, "sites": [["La", "4c", 0, 0.1139, 0.25], ["Ir", "4c", 0, 0.322, 0.25], ["Sn", "4c", 0, 0.4566, 0.25], ["Sn", "4c", 0, 0.749, 0.25]], "relaxed_in": "r²SCAN", "starting_structure": "a calculated one from the Alexandria database"}, "ground_state": {"method": "r²SCAN", "program": "dft", "energy_above_hull_meV_per_atom": 13, "magnetic_order": "none"}, "notes_on_the_results": {"notes": ["The plasma frequency is 5.28 eV along c, 4.67 along a and 2.37 along b, with a root mean square of 4.29. On their own k-mesh, these sums have 0.42 states per eV and atom at the Fermi level.", "The resistivity times λ is 11.6 × 10⁻¹⁶ Ω m² along c, 15.2 along a and 56.8 along b, with a harmonic mean of 17.7.", "The remaining notes are on the crystal's structure and ground state.", "The crystal lies 13 meV per atom above another structure of this formula, one built by analogy with a form of LaRhSn₂, in space group Cmcm too but with its atoms arranged differently."]}, "run_times": {"this_property": ["r²SCAN single point with band energies (8 atoms, 280 k-points, bands at 79 k-points): 24 s on 4 vCPUs (Intel Xeon).", "r²SCAN single point with band energies, 6 runs (8 atoms, 280 k-points): from 12 s (bands at 192 k-points) to 27 s (bands at 320 k-points) on 16 vCPUs, summing to 1.8 min.", "BoltzTraP2, band interpolation and Boltzmann transport, 4 runs (8 atoms, 6 bands): from 5 s (79 irreducible k-points) to 12 s (1,283 irreducible k-points) on 4 vCPUs (Intel Xeon), summing to 29 s.", "Together these used 32 vCPU-minutes."]}}